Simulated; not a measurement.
{"formula": "Co3Pt5", "space_group": "P4/mmm", "property": "plasma frequency and Fermi velocity", "method": {"name": "r²SCAN", "program": "The DFT code and BoltzTraP2 26.3.1", "known_error": "In our tests on 28 metals, its plasma frequencies missed the measured ones by 13% in the median and were mostly too high, most of all in the magnets Fe and FeSn, at 1.7 and 2.6 times the measured."}, "notes": ["BoltzTraP2 interpolated the bands from 180 irreducible k-points. The sums over the Fermi surface are at 300 K, without spin–orbit coupling. The plasma frequency is Drude's, unscreened. All electrons are taken to have one mean free path λ, which isn't calculated. Correlations that make electrons heavier are left out.", "These are the figures of the magnetic order that is given, and can change much with that order.", "The remaining notes are on the crystal's structure and ground state.", "r²SCAN puts the magnetic metals Cr, Fe and Co too low in energy beside many of their compounds, so one that has been made can seem unstable, most of all where that element is among its competing phases.", "r²SCAN can give a metal moments that are too large, or that the real one lacks, and can choose the wrong order."], "structure": {"cell": {"a": 2.704, "c": 15.155}, "sites": [["Co", "1a", 0, 0, 0], ["Co", "2h", 0.5, 0.5, 0.3775], ["Pt", "1b", 0, 0, 0.5], ["Pt", "2g", 0, 0, 0.2593], ["Pt", "2h", 0.5, 0.5, 0.1191]], "relaxed_in": "r²SCAN", "starting_structure": "a calculated one from the Alexandria database"}, "values": {"plasma_frequency_eV": 6.61, "rms_fermi_velocity_1e5_m_per_s": 5.9, "resistivity_times_mean_free_path_1e-16_ohm_m2": 7.83, "lowest_plasma_frequency_eV": 4.97, "highest_plasma_frequency_eV": 7.3, "resistivity_times_mean_free_path_along_best_axis_1e-16_ohm_m2": 6.24, "resistivity_times_mean_free_path_along_worst_axis_1e-16_ohm_m2": 16.0, "spin_polarisation_of_current_percent": 42}, "ground_state": {"method": "r²SCAN", "program": "dft", "energy_above_hull_meV_per_atom": 1, "magnetic_order": "ferromagnetic"}, "notes_on_the_results": {"notes": ["The plasma frequency is 7.30 eV in the ab plane and 4.97 along c, with a root mean square of 6.61.", "The resistivity times λ is 6.24 × 10⁻¹⁶ Ω m² in the ab plane and 16.0 along c, with a harmonic mean of 7.83.", "The mean plasma frequency is 5.56 eV for the majority spin and 3.57 eV for the minority spin, which add in squares. In these sums the two spins have 0.16 and 0.50 states per eV and atom, with root-mean-square velocities of 10.0 and 3.67 × 10⁵ m/s. With one relaxation time, the current's spin polarisation is 42%, in favour of the majority spin."]}, "run_times": {"this_property": ["r²SCAN single point with band energies, 3 runs (8 atoms, 784 k-points, spin-polarised): from 37 s (bands at 84 k-points) to 64 s (bands at 320 k-points) on 16 vCPUs (AMD EPYC), summing to 2.3 min.", "BoltzTraP2, band interpolation and Boltzmann transport, 2 runs (8 atoms, 30 bands): 32 s (180 irreducible k-points) and 40 s (84 irreducible k-points) on 4 vCPUs (AMD EPYC).", "Together these used 42 vCPU-minutes."]}}